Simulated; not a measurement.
{"formula": "ScNiB3", "space_group": "Cmcm", "property": "Bader charges", "method": {"name": "r²SCAN, with Bader's analysis of the density", "program": "our DFT code", "known_error": "In our tests on over 100 crystals, our DFT code's and VASP's mean charges of an element differed by 0.01 e in the median, and by about 0.3 e at most, in perchlorates, where our DFT code's match a calculation with all the electrons."}, "notes": ["Sites are numbered by element in the order of the structure's list, and are given only where an element's atoms differ by 0.05 e or more.", "A Bader charge is not an oxidation state: in a salt it's usually smaller, and in an alloy it also counts how the atoms share the space.", "Our own script averages the atoms' charges, and gives any maximum of the density on a bond between two like atoms of a non-metal or metalloid to those atoms.", "Electrons between the atoms, as in an electride, count as an atom's unless the density has a maximum there."], "values": {"mean_charges_e": {"Sc": 1.58, "Ni": 0.18, "B": -0.59}, "charges_of_unlike_sites_e": {"B1": -0.58, "B2": -0.81, "B3": -0.37}, "mean_basin_volumes_Å3": {"Sc": 8.7, "Ni": 10.6, "B": 8.8}}, "structure": {"cell": {"a": 3.342, "b": 17.788, "c": 3.077}, "sites": [["Sc", "4c", 0, 0.0765, 0.25], ["Ni", "4c", 0, 0.7908, 0.25], ["B", "4c", 0, 0.3714, 0.25], ["B", "4c", 0, 0.4747, 0.25], ["B", "4c", 0, 0.678, 0.25]], "relaxed_in": "r²SCAN", "starting_structure": "a calculated one from the Alexandria database"}, "ground_state": {"method": "r²SCAN", "program": "our DFT code", "energy_above_hull_meV_per_atom": 64, "magnetic_order": "none"}, "run_times": {"this_property": ["Our DFT code, r²SCAN single point with Bader charges (10 atoms, 960 k-points): 31 s on 4 vCPUs (AMD EPYC)."]}}